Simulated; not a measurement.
{"step": "the O vacancy + H₂ → 2 H on its cations", "site": "a vacancy of O", "place": "1.2 Å into the amorphous InGaZnO₄ from interface 2, amorphous InGaZnO₄ over amorphous SiO₂", "stack": "amorphous SiO₂ on amorphous InGaZnO₄", "series": ["the reactions of one O vacancy (at O92, a vacancy of O) in a stack of amorphous SiO₂ on amorphous InGaZnO₄, by the reagent", "the step the O vacancy + H₂ → 2 H on its cations, at the O vacancy of amorphous InGaZnO₄ in a stack of amorphous SiO₂ on amorphous InGaZnO₄, by its depth at interface 2, amorphous InGaZnO₄ over amorphous SiO₂"], "model": "The clean cell has 245 atoms and is 11.0 × 11.0 Å in the plane. It repeats 14 Å of amorphous InGaZnO₄ and 12 Å of amorphous SiO₂, with no vacuum. The periodic stack has 14 Å of amorphous InGaZnO₄ and 12 Å of amorphous SiO₂, with two abrupt interfaces and no hydrogen. Both glasses were melted and quenched together, with walls to keep their cations from mixing, on the learned potential NEP89, and then annealed on the learned potential PET-MAD, while a restraint kept the layers from polarising along the normal. This one was chosen from 8 that r²SCAN relaxed, by their energies, gaps, built-in fields and odd coordinations. r²SCAN aged it by keeping whichever of 644 local disturbances lowered it, and relaxed its atoms and its period at a fixed area. The disorder of so small a cell leaves a built-in field of about 0.6 V/nm in the amorphous SiO₂, in r²SCAN. It is one model of many possible local structures.", "method": "Plane-wave PAW DFT in our DFT code, with waves that fade out about a cutoff of 510 eV and end at 561, the one k-point (¼, ¼, ¼) and 0.01 eV of Gaussian smearing. A model of springs sketched routes for this step, with its possible partners and the sides from which they meet. A learned potential followed those, and proposed 3 routes. The meta-GGA r²SCAN took a single point at each one's top, and relaxed the ends of each, with all atoms free in a fixed lattice. It ran a climbing-image nudged elastic band of five inner images on 2 of them, and the one with about the lowest top is given, with a preference for the named bonds and for low ends. The screened hybrid HSE06 then relaxed that route's ends and band again. The values in the double range-separated hybrid HISS are single points on HSE06's structures. The values in r²SCAN+rVV10 and the GGA RPBE are single points on r²SCAN's structures. The periodic images of each stage's fitted dipole are removed by this study's own model of layered dielectrics. Every functional's start, top and end were solved with a search for lower electronic states. This is one step at one site of one model, and another mechanism can be lower. The energies have no vibrations, tunnelling or temperature.", "known_errors": "Against 10 measured activation energies of H₂'s reaction with dangling bonds and of the H's loss, with zero-point terms, HSE06 was 0.35 eV off on average (16% of their size). That missed our marks, but beat predicting no change between like cases. The others' mean misses were: HISS 0.36 eV (17%), r²SCAN 0.39 eV (18%). At the Si and Ge of a channel, its barriers counted from H₂ in the gas were on average 0.33 eV too low (21%), and its energies to free an H atom 0.48 eV too high (18%). Some of the measured barriers count from H₂ dissolved in the oxide, which could move that first error by 0.1 eV (6%) either way. Those are all in Si, SiGe, SiC or SiO₂, and no other material's, passivant's or step's energy was checked. In 162 cases drawn at random, a wider search from another seed found a top over 0.1 eV lower in r²SCAN for 11, by up to 1.05 eV (65% of its barrier). In 124 cases, VASP's r²SCAN barrier on the same structures differed by 0.01 eV on average (0.9%). A site alone was relaxed once from the clean stack's structure, with no search for lower forms. ", "notes": ["In HSE06 the program warned that an end may lie above its minimum, which would make the barrier from it too low.", "The two paths differ in whether Zn51–O103 changes, so some of the functionals' spread may come from that."], "conventions": "The reaction energy is the end's less the start's. Each is this route's own local minimum, with the reactants or the products side by side, and their lowest form can lie well under it. Atoms keep their numbers in the clean stack, but for added ones and the site's own H, which follow those, and z runs across the layers. Each near atom is given in one periodic image, so a bond may cross the cell's edge. An IAO charge is an atom's charge in our DFT code's intrinsic atomic orbitals.", "bonds_in_HSE06": {"broken": ["Ga6–O213", "In34–In39", "Zn51–O201", "H246–H247"], "formed": ["In21–O82", "In23–H247", "In34–O103", "In34–O180", "In34–H246", "In39–H247", "Zn51–H246"]}, "barrier_eV": {"HSE06": 0.52, "HISS": 0.65}, "reverse_barrier_eV": {"HSE06": 0.9, "HISS": 1.13}, "reaction_energy_eV": {"HSE06": -0.38, "HISS": -0.48}, "agreement_of_the_functionals": {"spread_of_the_barrier": "0.27 eV, or 52% of HSE06's barrier", "all_give_the_reaction_energy_one_sign": true}, "paths": {"HSE06": {"distance_along_it_angstrom": [0.0, 1.06, 2.13, 3.21, 4.34, 5.77, 6.92], "uncorrected_energy_eV": [0.0, 0.0, 0.13, 0.52, 0.17, -0.08, -0.38], "lengths_angstrom": {"Ga6–O213": [2.11, 2.09, 2.08, 2.14, 2.25, 2.27, 2.58], "In21–O82": [3.4, 3.37, 3.25, 3.16, 2.89, 2.59, 2.41], "In23–H247": [2.64, 2.38, 2.2, 1.84, 1.71, 2.07, 2.11], "In34–In39": [2.92, 2.93, 2.94, 3.07, 3.2, 3.29, 3.35], "In34–O103": [3.21, 3.17, 3.05, 2.85, 2.52, 2.45, 2.3], "In34–O180": [3.15, 3.15, 2.91, 2.49, 2.36, 2.39, 2.22], "In34–H246": [2.74, 2.91, 2.63, 2.12, 1.82, 1.78, 2.11], "In39–H246": [2.6, 2.51, 2.52, 2.2, 1.96, 2.57, 2.91], "In39–H247": [2.95, 2.71, 2.82, 2.86, 2.69, 1.9, 1.87], "Zn51–O201": [2.13, 2.14, 2.11, 2.13, 2.15, 2.18, 2.54], "Zn51–H246": [2.81, 3.14, 3.3, 3.41, 3.25, 2.34, 1.64], "H246–H247": [0.76, 0.77, 0.77, 0.95, 1.73, 2.2, 2.32]}}}, "rates": {"about": "Estimates as (kT/h) exp(−barrier/kT), with any zero-point term above, and with no entropy or tunnelling. They are for atoms that already lie as at that end, so the supply of a reactant isn't in them. A barrier under 0.15 eV has none, nor has a path with no top between its ends, or an end that is held or that lies over a dip. The isotope ratio is from the harmonic partition functions of the modes above. An error of 0.1 eV is a factor of 18 at 125 °C, and of 6 at 400 °C.", "forward at 125 °C": {"log10_per_second": {"HSE06": 6.9, "HISS": 5.3}, "spread_in_decades": 3.4, "rate_over_that_with_D_for_every_moving_H": 1.9}, "forward at 400 °C": {"log10_per_second": {"HSE06": 9.6, "HISS": 8.6}, "spread_in_decades": 2.0, "rate_over_that_with_D_for_every_moving_H": 1.5}, "reverse at 125 °C": {"log10_per_second": {"HSE06": 1.5, "HISS": -1.4}, "spread_in_decades": 5.7, "rate_over_that_with_D_for_every_moving_H": 0.9}, "reverse at 400 °C": {"log10_per_second": {"HSE06": 6.4, "HISS": 4.7}, "spread_in_decades": 3.3, "rate_over_that_with_D_for_every_moving_H": 0.9}}, "electrons_in_HSE06": {"gap of amorphous InGaZnO₄, eV": 2.62, "start": {"iao_charges": {"H246": -0.04, "H247": 0.06, "In39": 0.98, "In23": 1.24, "In34": 0.79}, "localised orbitals over the valence edge of amorphous InGaZnO₄": [{"eV": 0.93, "spin": "both", "filling": 1.0, "largest_shares": {"In34": 0.3, "O180": 0.17, "In39": 0.14, "O199": 0.07}}, {"eV": 4.51, "spin": "both", "filling": 0.0, "largest_shares": {"In39": 0.11, "In34": 0.08, "In23": 0.07, "H246": 0.05}}]}, "top": {"iao_charges": {"H246": -0.01, "H247": -0.12, "In39": 1.08, "In23": 1.11, "In34": 0.97}, "localised orbitals over the valence edge of amorphous InGaZnO₄": [{"eV": 1.48, "spin": "both", "filling": 1.0, "largest_shares": {"H247": 0.16, "In34": 0.15, "H246": 0.14, "O180": 0.09}}, {"eV": 4.23, "spin": "both", "filling": 0.0, "largest_shares": {"In34": 0.1, "H246": 0.05, "In39": 0.05, "In23": 0.04}}]}, "end": {"iao_charges": {"H246": -0.41, "H247": -0.22, "In39": 1.14, "In23": 1.2, "In34": 1.24}, "localised orbitals over the valence edge of amorphous InGaZnO₄": [{"eV": 0.14, "spin": "both", "filling": 1.0, "largest_shares": {"H246": 0.2, "O127": 0.07, "Zn51": 0.06, "O187": 0.06}}, {"eV": 4.12, "spin": "both", "filling": 0.0, "largest_shares": {"In23": 0.11, "In39": 0.1, "H247": 0.08, "O98": 0.04}}]}}, "ends_in_HSE06": {"start": [{"atom": "H246", "bonds_angstrom": {"H247": 0.759}}, {"atom": "H247", "bonds_angstrom": {"H246": 0.759}}, {"atom": "In39", "bonds_angstrom": {"O180": 2.06, "O117": 2.178, "O90": 2.201, "O228": 2.216, "In34": 2.921}}, {"atom": "In23", "bonds_angstrom": {"O75": 1.965, "O98": 2.047, "O81": 2.063, "O204": 2.141}, "bond_angles_degrees": [79.4, 89.1, 93.2, 100.2, 103.6, 156.1]}, {"atom": "In34", "bonds_angstrom": {"O210": 2.025, "O199": 2.281, "O185": 2.369, "In39": 2.921}, "bond_angles_degrees": [82.5, 90.4, 98.7, 106.6, 116.9, 152.3]}], "end": [{"atom": "H246", "bonds_angstrom": {"Zn51": 1.644, "In34": 2.105}, "bond_angles_degrees": [150.3]}, {"atom": "H247", "bonds_angstrom": {"In39": 1.866, "In23": 2.106}, "bond_angles_degrees": [165.4]}, {"atom": "In39", "bonds_angstrom": {"H247": 1.866, "O117": 2.112, "O180": 2.131, "O228": 2.146, "O90": 2.183}}, {"atom": "In23", "bonds_angstrom": {"O75": 1.985, "O98": 2.058, "H247": 2.106, "O81": 2.119, "O204": 2.273}}, {"atom": "In34", "bonds_angstrom": {"O210": 2.01, "H246": 2.105, "O180": 2.221, "O185": 2.234, "O199": 2.26, "O103": 2.298}}]}, "near_atoms_in_HSE06_angstrom": {"start": {"H247": [-0.9, 0.41, 0.72], "H246": [-0.75, 0.39, -0.03], "In23": [1.72, 0.2, 0.48], "O98": [0.92, 1.25, 2.04], "O88": [-0.2, -1.64, 2.22], "O75": [2.16, -1.41, -0.57], "In39": [-2.1, -1.49, -1.2], "O185": [0.21, 2.37, -1.53], "In34": [-0.97, 0.71, -2.74], "Zn60": [-0.49, 0.1, 3.18], "O106": [-2.16, 0.91, 2.36], "O81": [2.65, 1.72, -0.55], "O199": [0.8, -0.6, -3.35], "O228": [-0.44, -2.89, -1.64], "In21": [1.4, -2.22, -2.25], "Zn51": [-2.84, 2.11, 0.74], "O117": [-2.85, -1.92, 0.8], "Zn47": [0.08, 2.98, 2.12], "O187": [-1.23, 3.44, 0.72], "O180": [-3.56, -0.05, -1.12], "Ga3": [-1.66, -2.76, 1.96], "O204": [3.61, 0.23, 1.47], "Ga8": [-1.09, 3.66, -1.09], "Zn57": [-3.63, -0.33, 1.79], "O103": [-2.8, 3.0, -1.42], "In38": [2.69, 0.94, 3.24], "O90": [-2.74, -3.6, -1.32], "O210": [-1.1, 2.18, -4.13], "Si155": [-1.39, -4.19, -1.99], "O201": [-4.73, 1.19, 1.11], "Si158": [0.76, -0.51, -4.97], "Ga6": [4.58, 1.55, 0.13], "O239": [-0.83, -0.37, -5.28], "O94": [-4.55, 1.67, -2.88], "O82": [1.34, -1.82, -5.63], "O213": [-5.44, 3.09, -0.92]}, "top, those over 0.1 Å from the start": {"H247": [0.0, 0.0, 0.0], "H246": [-0.6, -0.03, -0.74], "O98": [1.01, 1.31, 2.09], "O75": [2.38, -1.45, -0.58], "In39": [-2.09, -1.61, -1.1], "O185": [0.3, 2.44, -1.54], "In34": [-1.07, 0.87, -2.59], "Zn60": [-0.38, 0.13, 3.12], "O81": [2.79, 1.72, -0.59], "O199": [0.62, -0.55, -3.23], "Zn51": [-2.68, 2.12, 0.91], "O180": [-3.25, -0.06, -1.83], "Zn57": [-3.58, -0.31, 1.91], "O103": [-2.67, 3.01, -1.58], "O90": [-2.67, -3.69, -1.26], "O210": [-1.2, 2.12, -4.15], "O201": [-4.58, 1.18, 1.06], "Si158": [0.68, -0.53, -4.86], "Ga6": [4.7, 1.54, 0.1], "O94": [-4.58, 1.82, -3.0], "O82": [1.3, -1.91, -5.37], "O213": [-5.3, 3.12, -0.92]}, "end, those over 0.1 Å from the start": {"H247": [-0.29, -0.58, -0.36], "H246": [-1.69, 1.27, -0.42], "In23": [1.6, 0.1, 0.29], "O98": [0.93, 1.18, 1.91], "O75": [2.36, -1.34, -0.84], "In39": [-1.76, -1.6, -0.86], "O185": [0.37, 2.52, -1.55], "In34": [-1.24, 1.28, -2.48], "Zn60": [-0.39, 0.04, 3.18], "O106": [-2.08, 0.85, 2.54], "O81": [2.79, 1.63, -0.58], "O199": [0.22, -0.31, -3.14], "O228": [-0.37, -2.8, -1.97], "In21": [1.47, -2.05, -2.5], "Zn51": [-2.37, 1.98, 0.9], "O117": [-2.87, -1.96, 0.91], "Zn47": [0.25, 2.97, 2.11], "O187": [-1.02, 3.64, 0.76], "O180": [-2.86, -0.15, -1.96], "Ga3": [-1.63, -2.83, 2.06], "O204": [3.6, 0.07, 1.36], "Ga8": [-0.88, 3.85, -1.02], "Zn57": [-3.54, -0.36, 1.98], "O103": [-2.37, 3.2, -1.93], "In38": [2.72, 0.84, 3.11], "O90": [-2.52, -3.62, -1.19], "O210": [-1.14, 2.04, -4.34], "Si155": [-1.27, -4.17, -2.06], "O201": [-4.69, 0.98, 1.16], "Si158": [0.54, -0.39, -4.75], "Ga6": [4.67, 1.31, 0.21], "O239": [-0.77, -0.39, -5.64], "O94": [-4.27, 1.76, -2.98], "O82": [1.25, -1.89, -4.9], "O213": [-4.97, 3.16, -0.97]}}, "run_times": ["r²SCAN relaxation in our DFT code (245 atoms): 102 s on 16 vCPUs (AMD EPYC).", "r²SCAN single point with a search for lower states in our DFT code, 5 runs (244 to 246 atoms): 126 to 224 s each on 16 vCPUs (AMD EPYC).", "sketches of the reaction's routes from a model of springs: 6 s on 2 vCPUs (AMD EPYC).", "searches for saddles and their ends with a learned potential, and not DFT (246 atoms): 39 s on one shared H100.", "r²SCAN single point in our DFT code, 3 runs (246 atoms): 57 to 66 s each on 16 vCPUs (AMD EPYC, Intel Xeon).", "r²SCAN relaxation of a reaction's end in our DFT code, 7 runs (244 to 246 atoms): 114 to 338 s each on 16 vCPUs (AMD EPYC, Intel Xeon).", "r²SCAN elastic band in our DFT code, 2 runs (246 atoms): 1,594 to 1,861 s each on 16 vCPUs (AMD EPYC, Intel Xeon).", "HSE06 relaxation in our DFT code (245 atoms): 22 s on one H200.", "HSE06 single point with a search for lower states in our DFT code, 3 runs (245 to 246 atoms): 35 to 39 s each on one H200.", "HSE06 relaxation of a reaction's end in our DFT code, 3 runs (244 to 246 atoms): 16 to 24 s each on one H200.", "HSE06 elastic band in our DFT code (246 atoms): 127 s on one H200.", "HSE06 single point with a search for lower states in our DFT code, 2 runs (244 to 246 atoms): 37 to 38 s each on one H100.", "HISS single point with a search for lower states in our DFT code, 4 runs (244 to 246 atoms): 52 to 86 s each on one H200.", "HISS single point with a search for lower states in our DFT code (246 atoms): 57 s on one H100.", "RPBE single point with a search for lower states in our DFT code, 5 runs (244 to 246 atoms): 87 to 162 s each on 16 vCPUs (AMD EPYC, Intel Xeon).", "r²SCAN+rVV10 single point with a search for lower states in our DFT code, 5 runs (244 to 246 atoms): 108 to 198 s each on 16 vCPUs (AMD EPYC).", "r²SCAN displacements of hydrogen in our DFT code, 3 runs (246 atoms): 295 to 376 s each on 16 vCPUs (AMD EPYC)."]}